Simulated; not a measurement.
{"formula": "CsAgTeS3", "space_group": "P2_1/c", "property": "orbital make-up of the electronic states", "method": {"name": "r²SCAN+rVV10, with Löwdin's projections of the states", "program": "our DFT code", "known_error": "In our tests on 61 crystals, our DFT code and VASP agreed within 0.05 eV on a centre and 1 point on a share nine times in ten, but another choice of orbitals often changes a share by 10 to 60% of itself, and typically moves a centre by 0.1 eV, or by 0.3 for an early metal's d and 0.7 for a metal's p."}, "notes": ["Our DFT code projects the states on free atoms' orbitals, made orthogonal by Löwdin's method, and our own script averages over energy, so counts and shares are approximate.", "A shell's centre is the mean energy of the middle 80% of its filled states, over all its element's atoms, and its marks are the means around their 10% and 90% points. Its count includes its share of the bonds, so a formally empty shell has one too.", "Energies are from the valence-band top, and states are counted down to −12 eV, or −17 for Cs 5p, Te 5s, Te 5p and S 3p. A shell may have gaps between its marks, so its centre is a mean and needn't be a level. Weight in a distant band can pull a mark far out, and the centre too.", "The shares of the highest filled and the lowest empty state are means over any states that are degenerate with them. Those within 0.3 eV can differ, since a flatter band nearby can outweigh that state.", "The rest of the states lies in shells that aren't named, such as most elements' outer s, or in no orbital, as between the atoms. Most metals' empty p shells aren't projected on, so their neighbours' counts and shares take in part of that weight.", "The empty d shell of Cs isn't projected on, so the other atoms' shares take in part of that weight.", "These states are calculated without spin–orbit coupling, which would split Cs 5p and Te 5p.", "The remaining notes are on the crystal's structure and ground state.", "r²SCAN+rVV10 puts Cu's and Ag's filled d levels too high, so such a compound's gap is typically 0.6 to 1.1 eV too narrow, and can close."], "structure": {"cell": {"a": 7.827, "b": 10.795, "c": 8.571, "beta": 106.09}, "sites": [["Cs", "4e", 0.0099, 0.2329, 0.3824], ["Ag", "4e", 0.4248, 0.7464, 0.4787], ["Te", "4e", 0.42, 0.0074, 0.2289], ["S", "4e", 0.2433, 0.5532, 0.9012], ["S", "4e", 0.2431, 0.5461, 0.4661], ["S", "4e", 0.3772, 0.2269, 0.2223]], "relaxed_in": "r²SCAN+rVV10", "starting_structure": "a calculated one from the Materials Cloud three-dimensional crystals database, as copied in the data set Massive Atomic Diversity"}, "values": {"filled_shells": {"Cs 5p": {"electrons_per_atom": 6.0, "centre_eV": -7.72, "lower_mark_eV": -8.0, "upper_mark_eV": -7.4}, "Ag 4d": {"electrons_per_atom": 9.8, "centre_eV": -2.79, "lower_mark_eV": -3.9, "upper_mark_eV": -0.8}, "Te 5s": {"electrons_per_atom": 1.8, "centre_eV": -11.69, "lower_mark_eV": -14.8, "upper_mark_eV": -4.5}, "Te 5p": {"electrons_per_atom": 3.1, "centre_eV": null, "lower_mark_eV": null, "upper_mark_eV": -2.0}, "S 3p": {"electrons_per_atom": 4.8, "centre_eV": -2.13, "lower_mark_eV": -5.1, "upper_mark_eV": -0.4}}, "shares_within_0.3_eV_of_the_valence_band_top_percent": {"S 3p": 73, "Ag 4d": 22, "Te 5p": 1, "Te 5s": 1, "the rest": 3}, "shares_within_0.3_eV_of_the_conduction_band_bottom_percent": {"S 3p": 41, "Te 5p": 37, "Te 5s": 6, "Ag 4d": 2, "the rest": 15}, "shares_of_the_highest_filled_state_percent": {"S 3p": 73, "Ag 4d": 25, "the rest": 2}, "shares_of_the_lowest_empty_state_percent": {"S 3p": 42, "Te 5p": 38, "Te 5s": 5, "Ag 4d": 3, "the rest": 12}}, "ground_state": {"method": "r²SCAN+rVV10", "program": "our DFT code", "energy_above_hull_meV_per_atom": 0, "magnetic_order": "none"}, "notes_on_the_results": {"notes": ["Part of Te 5p lies far down, among the s bands, which pull its lower mark down to −12.2 eV, and can pull its centre too, which comes out at −4.98 eV, so neither is given as a value.", "The highest energy at which Cs 5p holds most of the states is −7.48 eV, and the next band begins 2.15 eV above that."]}, "run_times": {"this_property": ["Our DFT code, r²SCAN+rVV10 single point with density of states (24 atoms, 36 k-points, 336-point k-mesh for the density of states): 92 s on 16 vCPUs (AMD EPYC)."]}}